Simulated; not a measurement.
{"property": "capture of carriers at a defect's level", "host": "crystalline InGaZnO₄, with Ga and Zn ordered in rows", "formula": "InGaZnO4", "space_group": "P2/m", "defect": "Sn on a site of In next to a vacancy of Ga", "symbol": "Sn_In–v_Ga", "level": "(-1/-2)", "lies_on": "site 2 of In's 2 kinds (6 O at a mean 2.19 Å in the crystal)", "series": ["Capture at the levels of Sn_In–v_Ga in crystalline InGaZnO₄, with Ga and Zn ordered in rows", "Capture at the (-1/-2) level of Sn_In in crystalline InGaZnO₄, with Ga and Zn ordered in rows, alone and with a neighbouring defect", "Capture at the (-1/-2) level of v_Ga in crystalline InGaZnO₄, with Ga and Zn ordered in rows, alone and with a neighbouring defect"], "method": "Every value is calculated by DFT, and not measured, in our plane-wave PAW DFT code. Each is under its method's name: the screened hybrid HSE06; DD-r²SCAN, which is r²SCAN with a share of 1/ε∞ = 0.247 of unscreened exact exchange; the middle-range hybrid HISS; or plain r²SCAN, whose gap is too narrow. The cell has 168 sites, on r²SCAN's lattice, with one mean-value k-point and smooth cutoffs centred on 510 eV (HSE06 and HISS) and 540 eV (DD-r²SCAN and r²SCAN). Each charge's start came from a search of many sites, shapes and spins in r²SCAN and HSE06, on an earlier build. HSE06 relaxed those starts. To find two states that a downhill path joins, one charge's structure is then given the other charge and relaxed. Each method relaxed both states at those spins, and followed each along the line through the minima, with closed shells kept unpolarised. Lower electronic states were searched for at both minima's structures, and not at the other points. The points take a looser SCF tolerance than the default, which moved a test's energy by under 0.2 meV. Where the carrier leaves its orbital on the defect, the difference of the two curves is extended as a straight line. Levels have Kumagai and Oba's correction (Phys. Rev. B 89, 195205), and count from that method's own band edges. The ions beyond the cell are added, as a second vibration that a point charge displaces, to the relaxation energies, Huang–Rhys factors, light, barriers and cross-sections. Cross-sections follow Alkauskas, Yan and Van de Walle (Phys. Rev. B 90, 075202), on each method's anharmonic curves. All take HSE06's electron–phonon coupling with the bands within 26 meV of the edge, uncorrected for the cell's charge, and a point charge's Sommerfeld factor at HSE06's harmonic mean mass. That analysis is by our own code. There is no spin–orbit coupling, dispersion term, vibrational entropy or narrowing of the gap by vibrations.", "lab_check": {"result": "This kind missed most of the marks that were set before it was compared with measurements. Only its levels passed. The figures are HSE06's, mostly for Si, Ge and GaN, and no gate oxide or silicon nitride was checked.", "levels": "Passed in HSE06 and DD-r²SCAN, and missed in the other two. 55 of 57 were found, and missed by 0.13 eV on average (10% of the gap), and by up to 0.67. DD-r²SCAN's missed by 0.13, HISS's by 0.18 and r²SCAN's by 0.28. Differences within a host missed by 0.14 eV, which is 90% of their mean size, though those over 0.2 eV had the right sign in 93% of pairs. The only three in oxides (Ga₂O₃ and ZnO) were all about 0.4 eV too shallow (34 to 71% of their depth). HSE06's gaps of GaN and AlN are 8% too narrow, and the other hybrids' 5 to 16% too wide. Oxides' gaps may be further off.", "relaxation_energies": "Missed. 20 were too large by 0.17 eV on average (53% of the measured mean), as an offset and not a factor, and the other hybrids' were larger still. In GaN about 0.07 eV of that comes from how the measured ones are defined. Changes within a host were good to 28%, and those over 0.1 eV had the right sign in 96% of pairs. Ten phonon energies were 37% too low, largely as they leave out the ions beyond the cell.", "light": "Missed. All 16 energies were too low, by 0.45 eV on average (17%; DD-r²SCAN's missed by 12% and HISS's by 11%) and by up to 1.3 in ZnO, though changes over 0.2 eV within a host all had the right sign. Ten widths in GaN were within 11% on average, but their order was unreliable.", "cross_sections": "Missed badly. 30 of 44 got a value. The 16 that release under three times their relaxation energy were off by a median factor of 10, and by up to 10⁵. The other 14 were off by a median factor of about 6,000, and by up to 10¹⁰ or more, nearly all too low, as were all 7 at attractive centres.", "barriers": "Missed. The cross-sections' own had a value for only 11, which missed by 0.02 eV on average, or as much as their size. Of the 16 classical barriers on the curves, 8 were under 0.1 eV, and the rest were 0.12 to 2.3 eV. So a high barrier or a small cross-section here doesn't show that the real capture is slow."}, "known_error": "A random sample, of 69 levels of 25 defects, was repeated in HSE06 in a cell about twice as large, at one k-point. In gaps over 2 eV the levels moved by 0.3% of the gap on average, the relaxation energies by 1.5% of their mean and the barriers by 5% of theirs. In narrower gaps those were 1.3%, 7% and 27%, the last mostly in a few cases. Cross-sections typically moved under twofold, but at worst by over 10⁵ (in Ge). By the later, fuller set of those repeats, about one in nine distances between the minima, and one in seven Huang–Rhys factors, moved by 10% or more. Searching 26 crossings in all coordinates changed their barriers by about 20% of their mean, and lowered 5 by over 0.1 eV. In a small cell, VASP's HSE06 repeated 172 sums of the two relaxation energies to 0.3% of their mean in the wider gaps, and to 0.5% in the narrower. In one more it ended in another electronic state, and was 55% higher. A barrier that rests on an extended curve is rough. Searching 61 defects again, with three times the random moves, found a lower state at 7 of their 183 stable charges (4%).", "definitions": "Q is the mass-weighted distance along the straight line from the higher charge's minimum (x = 0) to the lower's (x = 1). A charge's relaxation energy is its energy at the other's structure above its own minimum. Its phonon energy is from the cell's curvature along Q about that minimum, and its Huang–Rhys factor counts the phonons in its relaxation. A barrier on the curves is the least classical energy at which the two states meet, with the carrier at its band's edge. Tunnelling or a crossing off the line can make a real activation energy far lower, and a repulsive centre's field adds to it. Marcus's is (released − λ)²/4λ, for the mean relaxation energy λ, where the two are within twofold. A capture is inverted if it releases more than the final charge's relaxation energy. Light's energies are vertical ones, between the level and that band's edge. They're given where they lie in the gap and both charges keep the carrier on the defect, and don't show that it glows. A width is at half height, for a Gaussian. It takes one vibration along the line for all those in the cell, and so is narrower than they would give wherever soft and stiff ones both take part. A cross-section is for direct capture by many phonons alone, into one final structure, and is the coefficient over √(3kT/m), with the density-of-states mass. It leaves out capture through excited or hydrogen-like states, other vibrations, Auger capture and light, so a real one can be far larger. The carrier is taken to be in its band, though many oxides trap holes by themselves. A host's atom between the sites, with an empty site beside it, has sometimes just swung aside by about 1 Å, with its bonds whole. A small v is a vacancy.", "notes_with_values_in_HSE06_unless_they_name_another_method": ["Some of these results are doubtful; see the notes after them."], "band_gap_eV": {"HSE06": 3.02, "DD-r²SCAN": 4.08, "HISS": 4.04, "r²SCAN": 1.79}, "level_above_valence_band_eV": {"HSE06": 1.35, "DD-r²SCAN": 2.03, "HISS": 1.93, "r²SCAN": 0.7}, "distance_between_the_minima_u½Å": {"HSE06": 3.23, "DD-r²SCAN": 3.54, "HISS": 3.81, "r²SCAN": 1.33}, "longest_move_of_an_atom_Å": {"HSE06": 0.19, "DD-r²SCAN": 0.19, "HISS": 0.2, "r²SCAN": 0.08}, "part_of_each_relaxation_energy_from_ions_beyond_the_cell_eV": 0.26, "states": [{"charge": -1, "net_spin_μB": 1, "structure_in_HSE06": "One Sn lies on a 6-fold site of In, with 6 O at 2.01 to 2.14 Å. A 5-fold site of Ga is empty, 3.60 Å from the Sn.", "relaxation_energy_eV": {"HSE06": 0.83, "DD-r²SCAN": 1.15, "HISS": 1.26, "r²SCAN": 0.4}, "phonon_energy_meV": {"HSE06": 24, "DD-r²SCAN": 23, "HISS": 22, "r²SCAN": 26}, "Huang_Rhys_factor": {"HSE06": 28.0, "DD-r²SCAN": 42.0, "HISS": 49.0, "r²SCAN": 9.0}}, {"charge": -2, "net_spin_μB": 0, "structure_in_HSE06": "One Sn lies on a 6-fold site of In, with 6 O at 2.00 to 2.14 Å. A 5-fold site of Ga is empty, 3.61 Å from the Sn. Of the host's other atoms, these have drawn together: O–In from 3.38 to 2.40 Å.", "relaxation_energy_eV": {"HSE06": 1.26, "DD-r²SCAN": 1.38, "HISS": 1.48, "r²SCAN": 0.45}, "phonon_energy_meV": {"HSE06": 32, "DD-r²SCAN": 31, "HISS": 31, "r²SCAN": 30}, "Huang_Rhys_factor": {"HSE06": 35.0, "DD-r²SCAN": 40.0, "HISS": 43.0, "r²SCAN": 10.0}}], "electron_capture": {"reaction": "Sn_In–v_Ga(-1) + e⁻ → Sn_In–v_Ga(-2)", "centre": "repulsive", "energy_released_eV": {"HSE06": 1.67, "DD-r²SCAN": 2.06, "HISS": 2.11, "r²SCAN": 1.09}, "barrier_on_the_curves_eV": {"HSE06": 0.03, "DD-r²SCAN": 0.08, "HISS": 0.06}, "Marcus's_barrier_eV": {"HSE06": 0.1, "DD-r²SCAN": 0.13, "HISS": 0.1, "r²SCAN": 0.26}, "emitted_light_eV": {"HSE06": 0.41, "DD-r²SCAN": 0.68, "HISS": 0.64, "r²SCAN": 0.64}, "its_width_at_0_K_eV": {"DD-r²SCAN": 0.51, "r²SCAN": 0.37}, "absorbed_light_that_frees_the_carrier_eV": {"HSE06": 2.5, "DD-r²SCAN": 3.2, "HISS": 3.38, "r²SCAN": 1.49}, "doubts_on_the_cross_section": "In HSE06 the curves cross close to the minimum at which the coupling was taken, where a coupling that is linear in the move vanishes, so the cross-section may be off tenfold or more, mostly by being too small.", "direct_multiphonon_cross_section_at_300_K_cm²": {"HSE06": 8.9e-18, "DD-r²SCAN": 4.5e-18, "HISS": 6.1e-18, "r²SCAN": 4.5e-19}, "its_range_among_the_hybrids_in_decades": 0.3, "in_HSE06": {"coupling_eV_per_u½Å": 0.038, "coupling_taken_at": "Sn_In–v_Ga(-1)", "Sommerfeld_factor_at_300_K": 0.041, "coefficient_at_300_K_cm³_per_s": 2.1e-10, "cross_section_cm²": {"150 K": 2.1e-18, "450 K": 1.6e-17}, "its_activation_energy_near_300_K_eV": 0.04}}, "hole_capture": {"reaction": "Sn_In–v_Ga(-2) + h⁺ → Sn_In–v_Ga(-1)", "centre": "attractive", "energy_released_eV": {"HSE06": 1.35, "DD-r²SCAN": 2.03, "HISS": 1.93, "r²SCAN": 0.7}, "barrier_rests_on_an_extended_curve_in": "HSE06, DD-r²SCAN, HISS and r²SCAN", "barrier_on_the_curves_eV": {"HSE06": 0.05, "r²SCAN": 0.06}, "Marcus's_barrier_eV": {"HSE06": 0.02, "DD-r²SCAN": 0.12, "HISS": 0.06, "r²SCAN": 0.04}, "emitted_light_eV": {"HSE06": 0.52, "DD-r²SCAN": 0.88, "HISS": 0.67, "r²SCAN": 0.3}, "its_width_at_0_K_eV": {"DD-r²SCAN": 0.44, "HISS": 0.47}, "absorbed_light_that_frees_the_carrier_eV": {"HSE06": 2.61, "DD-r²SCAN": 3.4, "HISS": 3.41, "r²SCAN": 1.15}, "doubts_on_the_cross_section": "An attractive centre often captures much faster through its hydrogen-like states.", "direct_multiphonon_cross_section_at_300_K_cm²": {"HSE06": 8.4e-15, "DD-r²SCAN": 6.9e-17, "HISS": 1.5e-15, "r²SCAN": 1.8e-15}, "its_range_among_the_hybrids_in_decades": 2.1, "in_HSE06": {"coupling_eV_per_u½Å": 0.0042, "coupling_taken_at": "Sn_In–v_Ga(-1)", "Sommerfeld_factor_at_300_K": 35.0, "coefficient_at_300_K_cm³_per_s": 6.8e-08, "cross_section_cm²": {"150 K": 1.3e-14, "450 K": 6.8e-15}, "its_activation_energy_near_300_K_eV": -0.01}}, "agreement_between_methods": {"the_level_lies": {"in the gap's lower half": "HSE06, DD-r²SCAN, HISS and r²SCAN"}, "the_lower_barrier_on_the_curves_is": {"neither, within 0.05 eV or both too high": "HSE06", "the electron's": "DD-r²SCAN and HISS", "the hole's": "r²SCAN"}, "the_electron's_capture_is": {"inverted": "HSE06, DD-r²SCAN, HISS and r²SCAN"}, "the_hole's_capture_is": {"inverted": "HSE06, DD-r²SCAN, HISS and r²SCAN"}, "range_of_λ_among_the_hybrids_as_percent_of_its_mean": 27}, "atoms_in_HSE06": {"orbital_that_takes_the_carrier": "By Löwdin's projections at x = 0.5 and one k-point, which can make like atoms differ, it has 75% on O2 (mostly p), and 2% on the half of the atoms that is furthest from the defect.", "bonds_and_near_distances_that_change_most_Å_from_-1_to_-2": ["Ga1–O2 2.147 → 1.874", "O10–In1 2.584 → 2.395", "O2–O1 3.288 → 3.404", "Ga1–O14 1.924 → 2.034", "In1–O15 2.345 → 2.451", "O2–Zn2 1.977 → 1.882", "O2–Zn1 1.972 → 1.880", "O2–O8 3.576 → 3.648", "O2–O9 3.599 → 3.660"], "shortest_distances_between_a_vacancy's_neighbours_Å": ["O–O 2.99 → 2.99 (2.61 in the perfect crystal)", "O–O 3.13 → 3.19 (2.72 in the perfect crystal)", "O–O 3.16 → 3.22 (2.72 in the perfect crystal)", "O–O 3.24 → 3.27 (2.85 in the perfect crystal)", "O–O 3.33 → 3.35 (2.85 in the perfect crystal)", "O–O 3.29 → 3.40 (2.91 in the perfect crystal)"], "columns": "atom | place at x = 0, in Å from the defect's middle | move to x = 1, in Å | moments at x = 0 and 1, in μB | Bader charges likewise", "nearest_atoms": ["Sn1 | 0.00 0.94 -1.54 | 0.00 0.00 0.00 | 0.00 0.00 | 2.54 2.54", "O1 | 0.00 -0.84 -0.61 | 0.02 0.01 0.00 | 0.01 0.00 | -1.27 -1.27", "O2 | -1.76 -1.95 1.93 | -0.04 -0.03 0.09 | 0.83 0.00 | -0.76 -1.30", "O3 | 1.57 1.86 -0.55 | 0.00 0.00 0.01 | 0.00 0.00 | -1.31 -1.32", "O4 | -1.60 0.10 -2.58 | 0.00 -0.01 0.01 | 0.00 0.00 | -1.32 -1.33", "O5 | -1.55 1.87 -0.45 | 0.01 0.00 0.01 | 0.00 0.00 | -1.34 -1.34", "O6 | 0.01 2.76 -2.63 | 0.00 0.00 0.00 | 0.00 0.00 | -1.34 -1.34", "O7 | 1.60 0.10 -2.67 | 0.00 0.00 0.00 | 0.00 0.00 | -1.35 -1.35", "O8 | -0.04 1.18 1.92 | 0.01 0.03 0.01 | 0.00 0.00 | -1.30 -1.30", "O9 | 1.83 -2.05 1.90 | 0.02 -0.01 0.01 | 0.00 0.00 | -1.31 -1.31", "O10 | -0.06 -0.98 4.19 | -0.01 -0.01 0.06 | 0.00 0.00 | -1.32 -1.33", "Ga1 | -1.63 -1.87 4.07 | -0.03 -0.02 -0.18 | 0.01 0.00 | 1.99 1.99", "Zn1 | -3.33 -0.87 1.41 | 0.08 -0.05 0.05 | 0.02 0.00 | 1.36 1.35", "Zn2 | -1.62 -3.86 1.43 | -0.01 0.09 0.04 | 0.02 0.00 | 1.36 1.34", "O11 | -1.60 -3.76 3.78 | 0.03 -0.09 0.10 | 0.04 0.00 | -1.32 -1.35", "O12 | -1.76 1.94 3.79 | -0.01 0.01 0.00 | 0.00 0.00 | -1.35 -1.35", "O13 | 1.61 -3.90 3.81 | 0.00 -0.01 0.00 | 0.00 0.00 | -1.35 -1.35", "O14 | -1.78 -1.96 5.99 | -0.04 -0.02 -0.07 | 0.00 0.00 | -1.33 -1.32", "In1 | 0.03 -0.92 6.77 | -0.04 -0.02 -0.13 | 0.00 0.00 | 1.98 1.98", "O15 | 1.69 0.04 8.13 | 0.01 0.00 -0.01 | 0.00 0.00 | -1.34 -1.34"]}, "curves_in_HSE06": {"columns": "x | Q in u½Å | the cell's energy in eV above its own minimum, of Sn_In–v_Ga(-1) | of Sn_In–v_Ga(-2). Brackets mark a point that the curve leaves out, as one charge's electrons are changing their state there or before it, and a dash one that wasn't obtained.", "points": ["-2.00 | -6.48 | 2.612 | (6.282)", "-1.47 | -4.74 | 1.401 | 4.637", "-0.95 | -3.06 | 0.591 | 3.168", "-0.44 | -1.43 | 0.133 | 1.909", "0.00 | 0.00 | 0.000 | 0.999", "0.25 | 0.81 | 0.044 | 0.592", "0.50 | 1.62 | 0.177 | 0.278", "0.75 | 2.42 | 0.397 | 0.074", "1.00 | 3.23 | (0.565) | 0.000", "1.35 | 4.36 | (0.778) | 0.168", "1.65 | 5.33 | (1.269) | 0.633", "1.94 | 6.26 | (2.098) | 1.438", "2.21 | 7.15 | – | 2.647"]}, "host_crystal": {"primitive_cell_Å": ["6.6346 0.0248 0.0275", "-1.6479 2.8543 0.0000", "1.6985 0.9806 8.6074"], "supercell_matrix": [[-2, -3, 1], [0, 3, -1], [-1, -3, -1]], "nearest_image_Å": 13.2, "means_over_directions_in_r²SCAN": {"optical_permittivity": 4.05, "static_permittivity": 11.9, "mean_longitudinal_optical_phonon_meV": 70}, "masses_of_one_band_and_valley_in_HSE06": {"electron": {"density_of_states": 0.25, "harmonic_mean": 0.25}, "hole": {"density_of_states": 2.1, "harmonic_mean": 1.7}}}, "notes_on_the_results": {"notes_with_values_in_HSE06_unless_they_name_another_method": ["When the lowest Sn_In–v_Ga(-2) was given a hole, it relaxed to a state 0.13 eV above the lowest Sn_In–v_Ga(-1), which lies on site 2 of In's 2 kinds (6 O at a mean 2.19 Å in the crystal).", "In HSE06 the carrier changes its orbital on the defect between the minima. The curves keep to one orbital, so barriers beyond that change are less sure."]}, "run_times": ["HSE06 relaxation and search for lower electronic states in our DFT code, 4 runs (167 atoms): 24 to 67 s each on one H100.", "HSE06 in our DFT code: both charges' relaxations, the points of both curves, and the searches for lower electronic states (167 atoms): 274 s on one H100.", "HSE06 relaxation of the perfect supercell, and band edges in the primitive cell, in our DFT code (168 atoms): 20 s on one H200.", "HSE06 electron–phonon couplings with the band edges in our DFT code (167 atoms): 161 s on one H100.", "DD-r²SCAN in our DFT code: both charges' relaxations, the points of both curves, and the searches for lower electronic states (167 atoms): 366 s on one H100.", "DD-r²SCAN relaxation of the perfect supercell, and band edges in the primitive cell, in our DFT code (168 atoms): 27 s on one H200.", "HISS in our DFT code: both charges' relaxations, the points of both curves, and the searches for lower electronic states (167 atoms): 443 s on one H100.", "HISS relaxation of the perfect supercell, and band edges in the primitive cell, in our DFT code (168 atoms): 41 s on one H200.", "r²SCAN in our DFT code: both charges' relaxations, the points of both curves, and the searches for lower electronic states (167 atoms): 1,146 s on 32 vCPUs (Intel Xeon 6975P-C).", "r²SCAN relaxation of the perfect supercell, and band edges in the primitive cell, in our DFT code (168 atoms): 18 s on 32 vCPUs (AMD EPYC)."]}